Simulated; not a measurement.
{"material": "amorphous Sb₃₇Ge₂₃Te₄₀", "nominal_atomic_percent": {"Ge": 23.0, "Sb": 37.0, "Te": 40.0}, "how_its_cells_were_made": "A learned potential (a NEP) cooled 6 melts of about 99 atoms (starting temperature 1200 K) at 0.7 K/ps, under 0.3 GPa, and another, PET-MAD, annealed them. VASP, in r²SCAN+rVV10 without spin, then relaxed each glass's atoms and volume at 0 K. The melts were cooled under a load, which was chosen to bring six trial glasses near their measured densities. So fast a quench leaves more disorder than a real glass has, and the composition may really crystallise or unmix.", "cell": "Number 3 of 6. One cell's values scatter about the glass's.", "atoms_in_the_cell": {"Ge": 23, "Sb": 38, "Te": 41}, "structure": {"method": "A learned potential's quench, last relaxed in r²SCAN+rVV10 by our DFT code.", "cubic_cell_side_angstrom": 14.891, "positions_angstrom": {"Ge": [[7.26, 1.4, 9.18], [4.15, 13.77, 11.04], [6.32, 10.85, 7.4], [10.95, 2.98, 2.99], [8.68, 13.72, 6.56], [9.66, 9.48, 13.67], [13.46, 2.16, 0.43], [7.84, 2.46, 5.4], [7.65, 4.27, 7.2], [14.11, 1.48, 2.72], [5.24, 11.32, 3.47], [0.74, 2.75, 14.17], [3.48, 11.64, 0.39], [9.04, 7.06, 10.16], [6.04, 6.69, 13.67], [1.0, 7.0, 3.57], [1.67, 1.79, 2.96], [12.67, 6.0, 2.23], [4.1, 2.75, 6.18], [6.38, 0.14, 11.16], [13.2, 12.29, 2.2], [11.96, 0.5, 14.18], [14.32, 1.6, 10.82]], "Sb": [[10.83, 10.43, 7.58], [8.94, 12.4, 4.19], [3.32, 9.08, 12.2], [9.98, 1.65, 9.22], [10.15, 6.93, 14.38], [2.49, 7.33, 14.33], [11.86, 6.16, 4.86], [11.05, 13.33, 10.14], [11.07, 13.57, 1.03], [10.6, 0.69, 6.57], [11.6, 4.08, 0.65], [0.48, 8.23, 10.37], [13.17, 14.31, 4.01], [2.15, 2.14, 10.58], [10.86, 8.63, 3.63], [3.59, 6.81, 8.75], [8.47, 7.32, 1.92], [3.06, 14.74, 4.08], [8.66, 12.06, 8.62], [9.67, 1.63, 13.22], [0.62, 14.47, 5.78], [2.33, 11.63, 8.5], [7.78, 13.48, 0.5], [2.06, 12.63, 2.47], [13.02, 7.52, 8.84], [11.47, 11.13, 4.88], [12.82, 3.81, 11.35], [5.9, 9.41, 13.54], [4.37, 0.88, 14.73], [0.52, 4.67, 12.18], [9.83, 0.57, 2.85], [4.34, 5.54, 6.23], [2.18, 10.47, 4.54], [13.51, 4.5, 8.56], [12.63, 8.56, 1.39], [11.72, 10.54, 10.69], [8.05, 1.5, 0.77], [7.09, 6.7, 6.15]], "Te": [[2.96, 0.08, 8.82], [9.17, 4.72, 3.77], [5.3, 12.97, 13.84], [1.5, 4.49, 8.65], [13.7, 1.49, 8.33], [7.32, 10.1, 4.66], [0.14, 13.55, 0.61], [6.16, 5.8, 1.19], [11.59, 7.01, 11.21], [5.79, 2.22, 12.66], [1.99, 0.52, 13.17], [6.46, 0.31, 6.86], [6.14, 13.8, 2.91], [4.58, 9.44, 1.29], [3.59, 6.99, 3.92], [13.0, 3.08, 4.61], [8.39, 9.56, 11.36], [0.47, 9.16, 2.13], [9.91, 7.76, 7.32], [10.03, 4.34, 8.35], [12.27, 13.39, 7.53], [8.3, 10.15, 0.94], [3.92, 5.45, 12.66], [11.73, 11.05, 13.52], [8.64, 14.0, 12.3], [14.51, 7.03, 5.75], [0.21, 5.17, 1.93], [5.61, 2.94, 3.95], [6.11, 3.76, 9.28], [1.94, 8.83, 7.64], [1.58, 3.06, 5.23], [4.85, 11.38, 9.97], [14.57, 10.94, 10.63], [2.79, 3.26, 0.98], [13.4, 14.25, 12.25], [8.29, 5.64, 12.7], [4.01, 12.05, 6.12], [0.12, 11.59, 6.14], [6.24, 8.27, 8.39], [14.67, 7.2, 13.29], [1.76, 11.18, 13.36]]}}, "density": {"method": "The volume that VASP's r²SCAN+rVV10 gave after the learned potential's quench.", "known_error": "It was about 4% under the measured density in 32 chalcogenide glasses and films.", "g_per_cm3": 5.8}, "thermal_conductivity": {"method": "Calculated by the harmonic theory of Allen and Feldman, in r²SCAN+rVV10 without spin, by our plane-wave PAW DFT code. That relaxed the cell's atoms again at its volume, to 0.003 eV/Å, and found its force constants by perturbation theory, at 300 eV and Γ. They were interpolated to 4×4×4 wavevectors. The long-ranged forces of the Born charges are left out in this cell, where the filled and empty levels at that k-point, which may be a defect's, lie within 0.5 eV, and the levels there are smeared by 0.05 eV. A mode's diffusivity sums its couplings to the others by the heat flux, and we gave that sum's delta function a Gaussian's standard deviation of 0.29 meV, which is four spacings of the lower half of the modes. The modes have Bose–Einstein statistics, and the structure is frozen at every temperature. Anharmonicity, the long free paths of sound waves, any electrons' heat and a film's interfaces are left out.", "known_error": "It usually reads low, and it failed its check on changes. For about 35 chalcogenide glasses and films at room temperature, it gave a median of about 0.75 of the measured value, and 0.6 to 1.15 for eight in ten. Most bulk selenides read about 0.7, as did Ge₂Sb₂Te₅, the best-measured film, while one laboratory's films and two Te-rich glasses mostly read high. It followed the changes among bulk Ge–Ga–Se glasses, but among like tellurides it did worse than assuming none. Other temperatures are unchecked, and many such glasses soften or crystallise below 600 K.", "at_300_k_w_per_m_k": 0.155, "along_x_y_and_z_at_300_k_w_per_m_k": [0.165, 0.152, 0.147], "by_temperature_w_per_m_k": {"100 K": 0.145, "150 K": 0.151, "200 K": 0.153, "250 K": 0.154, "300 K": 0.155, "400 K": 0.155, "500 K": 0.156, "600 K": 0.156}}, "run_times": ["r²SCAN+rVV10 relaxation, perturbation theory and Allen–Feldman sums in our DFT code (102 atoms): 3,277 s on 16 vCPUs (AMD EPYC)."]}